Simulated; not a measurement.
{"formula": "Sc2Cu", "space_group": "Pnma", "property": "electric field gradients and quadrupole couplings", "method": {"name": "r²SCAN", "program": "dft", "known_error": "In our tests on 74 crystals, 83 quadrupole couplings of various elements lay typically 10% from the measured ones, and within 25% four times in five, though small ones can be far off."}, "notes": ["The gradients are for atoms at rest. Vzz is the tensor's principal value of largest size. A coupling is the size of eQVzz/h, for the isotope's tabulated quadrupole moment Q (Stone, IAEA, INDC(NDS)-0833, 2021). A site's number counts its element's sites in the structure's order."], "caution": "Some of these results are doubtful; see the notes after them.", "structure": {"cell": {"a": 6.339, "b": 4.589, "c": 8.068}, "sites": [["Sc", "4c", 0.0174, 0.25, 0.1808], ["Sc", "4c", 0.1475, 0.25, 0.5825], ["Cu", "4c", 0.2401, 0.25, 0.9026]], "relaxed_in": "r²SCAN", "starting_structure": "a calculated one from the Open Quantum Materials Database"}, "values": {"sites": {"Sc1": {"Vzz_1e21_V_per_m2": -1.44, "asymmetry": 0.14, "isotope": "45Sc", "quadrupole_coupling_size_MHz": 7.67, "highest_NQR_line_MHz": 1.64}, "Sc2": {"Vzz_1e21_V_per_m2": 1.66, "asymmetry": 0.53, "isotope": "45Sc", "quadrupole_coupling_size_MHz": 8.81, "highest_NQR_line_MHz": 1.83}, "Cu": {"Vzz_1e21_V_per_m2": 3.72, "asymmetry": 0.98, "isotope": "63Cu", "quadrupole_coupling_size_MHz": 19.8, "highest_NQR_line_MHz": 11.4}}}, "ground_state": {"method": "r²SCAN", "program": "dft", "energy_above_hull_meV_per_atom": 0, "magnetic_order": "none"}, "notes_on_the_results": {"notes": ["By Löwdin's projections, Cu's d orbitals hold 9.65 electrons, and dxy + dx²−y² − (dxz + dyz)/2 − dz² is 0.00, with z along the axis of Vzz. These counts move charge from anions to cations, so they compare only between sites with like neighbours, and to about 0.03 electron. A positive imbalance makes Vzz more positive, but uneven p orbitals, which aren't counted, often outweigh it.", "At Sc1 and Sc2, a coarser mesh of k-points may change the gradient by up to a quarter, or by 0.04 × 10²¹ V/m² where it is small.", "Where the asymmetry is near 1, Vzz's sign and axis say little."]}, "run_times": {"this_property": ["r²SCAN single point with electric field gradients, 2 runs (12 atoms): 10 s (400 k-points) and 22 s (840 k-points) on 16 vCPUs (AMD EPYC).", "r²SCAN single point (12 atoms, 400 k-points): 16 s on 16 vCPUs (AMD EPYC).", "Together these used 13 vCPU-minutes."]}}